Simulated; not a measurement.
{"formula": "Fr2TlScBr6", "space_group": "Fm-3m", "property": "refractive index and optical absorption", "method": {"name": "r²SCAN+rVV10 by independent particles, moved to HSE06's gap, without excitons, local fields, phonons or spin–orbit coupling", "program": "dft", "known_error": "In our tests on 54 crystals with direct gaps over 1.2 eV, it missed the refractive index measured below the gap by 3% on average, while Abbe numbers were about a quarter too high, and absorption near the edge was often only half the measured."}, "notes": ["If p, d or f levels of Tl form a band edge, spin–orbit coupling mixes them, which can brighten a weak or forbidden transition, though not one that parity forbids.", "The onsets share the error of HSE06's gap. In our tests on 150 semiconductors to which it gave 1 to 4 eV, HSE06 missed the measured gap by 0.3 eV on average, and was up to about 1 eV too narrow in ionic ones.", "In our tests on five halides of Tl or Pb, HSE06's gap with the coupling was 0.4 to 1.0 eV narrower than the measured one.", "The remaining notes are on the crystal's structure and ground state.", "Nearly all the compounds of Fr from which the hull is built are copies of like elements' compounds, so a missing competing phase is likelier than usual.", "The gap of a halide in r²SCAN+rVV10 is typically 25 to 35% too narrow, by our tests."], "caution": "Some of these results are doubtful; see the notes after them.", "structure": {"cell": {"a": 11.506}, "sites": [["Fr", "8c", 0.25, 0.25, 0.25], ["Tl", "4a", 0, 0, 0], ["Sc", "4b", 0.5, 0.5, 0.5], ["Br", "24e", 0.2709, 0, 0]], "relaxed_in": "r²SCAN+rVV10", "starting_structure": "a guess, made by putting other elements into another crystal's structure, with its cell estimated from like compounds, by learned potentials and a fit to DFT's volumes"}, "values": {"refractive_index_at_long_wavelengths": 1.89, "electronic_permittivity": 3.56, "refractive_index_at_589_nm": 1.94, "abbe_number": 21, "onset_of_direct_absorption_at_1_per_μm_eV": 4.15, "onset_above_band_gap_eV": 0.18, "onset_of_direct_absorption_at_10_per_μm_eV": 4.78, "direct_absorption_at_589_nm_per_μm": 0, "efficiency_of_an_ideal_solar_cell_0.5_μm_thick_by_direct_absorption_percent": 0.0}, "ground_state": {"method": "r²SCAN+rVV10", "program": "dft", "energy_above_hull_meV_per_atom": 22, "magnetic_order": "none"}, "notes_on_the_results": {"notes": ["Every transition is moved up by 0.77 eV, which makes the least direct gap 3.96 eV, as in HSE06. That is also its band gap.", "The transition across r²SCAN+rVV10's least direct gap, at L, is weak: its Kane energy 2|p|²/m is 0.02 eV, as a mean over polarisations. The first transition at that point whose mean Kane energy is 1 eV or more lies 0.79 eV higher.", "Up to 11 eV, the mean ε₂, smoothed by 0.1 eV, has peaks of 7.1 at 5.1 eV, 3.9 at 7.0 eV and 4.4 at 9.3 eV.", "Spin–orbit coupling, which is left out, narrows the least direct gap by 0.13 eV, and may move the onsets by as much."]}, "run_times": {"this_property": ["HSE06 single point with band energies (10 atoms, 16 k-points, bands at 3 k-points): 13 s on 16 vCPUs (Intel Xeon).", "r²SCAN+rVV10 single point with independent-particle optics, 2 runs (10 atoms, 4×4×4 k-mesh): 21 s (1 k-point for the optics, 31 empty bands) and 2.0 min (70 empty bands, k·p interpolation between the k-points) on 4 vCPUs (AMD EPYC).", "Together these used 13 vCPU-minutes."]}}